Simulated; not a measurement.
{"formula": "RuRhGaSn", "space_group": "F-43m", "property": "orbital make-up of the electronic states", "method": {"name": "r²SCAN, with Löwdin's projections of the states", "program": "our DFT code", "known_error": "In our tests on 61 crystals, our DFT code and VASP agreed within 0.05 eV on a centre and 1 point on a share nine times in ten, but another choice of orbitals often changes a share by 10 to 60% of itself, and typically moves a centre by 0.1 eV, or by 0.3 for an early metal's d and 0.7 for a metal's p."}, "notes": ["Our DFT code projects the states on free atoms' orbitals, made orthogonal by Löwdin's method, and our own script averages over energy, so counts and shares are approximate.", "A shell's centre is the mean energy of the middle 80% of its filled states, over all its element's atoms, and its marks are the means around their 10% and 90% points. Its count includes its share of the bonds, so a formally empty shell has one too.", "Energies are from the Fermi level, and states are counted down to −12 eV, or −17 for Ga 4s, Ga 4p, Sn 5s and Sn 5p. A shell may have gaps between its marks, so its centre is a mean and needn't be a level. Weight in a distant band can pull a mark far out, and the centre too.", "Densities of states are of both spins, and are converged to about 5%, except beside narrow peaks and in dips. Those at the Fermi level are averaged over about 0.1 eV, so beside a steep edge they take in its tail.", "The rest of the states lies in shells that aren't named, such as most elements' outer s, or in no orbital, as between the atoms. Most metals' empty p shells aren't projected on, so their neighbours' counts and shares take in part of that weight.", "These states are calculated without spin–orbit coupling, which would split Sn 5p."], "structure": {"cell": {"a": 6.23}, "sites": [["Ru", "4a", 0, 0, 0], ["Rh", "4b", 0.5, 0.5, 0.5], ["Ga", "4c", 0.25, 0.25, 0.25], ["Sn", "4d", 0.75, 0.75, 0.75]], "relaxed_in": "r²SCAN", "starting_structure": "a calculated one from the Alexandria database"}, "values": {"filled_shells": {"Ru 4d": {"electrons_per_atom": 7.6, "centre_eV": -2.66, "lower_mark_eV": -5.6, "upper_mark_eV": -1.2}, "Rh 4d": {"electrons_per_atom": 8.5, "centre_eV": -3.28, "lower_mark_eV": -5.7, "upper_mark_eV": -1.6}, "Ga 4s": {"electrons_per_atom": 1.1, "centre_eV": -7.9, "lower_mark_eV": -10.4, "upper_mark_eV": -3.4}, "Ga 4p": {"electrons_per_atom": 2.0, "centre_eV": -4.83, "lower_mark_eV": -9.5, "upper_mark_eV": -1.8}, "Sn 5s": {"electrons_per_atom": 1.1, "centre_eV": -9.2, "lower_mark_eV": -11.0, "upper_mark_eV": -4.8}, "Sn 5p": {"electrons_per_atom": 2.4, "centre_eV": -5.04, "lower_mark_eV": -8.4, "upper_mark_eV": -2.1}}, "states_at_the_fermi_level_per_eV_per_atom": 0.36, "mean_states_per_eV_per_atom_in_ranges_from_the_fermi_level": {"−1.5 to 0 eV": 0.36, "−0.3 to 0 eV": 0.26, "0 to 0.3 eV": 0.48, "0 to 1.5 eV": 0.55}, "shares_at_the_fermi_level_percent": {"Ru 4d": 45, "Rh 4d": 29, "Sn 5p": 7, "Ga 4p": 6, "Ga 4s": 6, "Sn 5s": 5, "the rest": 4}, "states_at_the_fermi_level_per_eV_per_atom_of_its_element": {"Ru 4d": 0.65, "Rh 4d": 0.42, "Ga 4s": 0.082, "Ga 4p": 0.087, "Sn 5s": 0.066, "Sn 5p": 0.095}}, "ground_state": {"method": "r²SCAN", "program": "our DFT code", "energy_above_hull_meV_per_atom": 92, "magnetic_order": "none"}, "notes_on_the_results": {"notes": ["Within 1.5 eV of the Fermi level the density of states, per eV and atom and averaged over about 0.1 eV, is highest (1.32) at the lower end of that range. Within 1.5 eV of the Fermi level it is lowest (0.21) at −0.35 eV."]}, "run_times": {"this_property": ["Our DFT code, r²SCAN single point with density of states (4 atoms, 10×10×10 k-mesh, 18×18×18 k-mesh for the density of states): 16 s on 4 vCPUs (AMD EPYC)."]}}